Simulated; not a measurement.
{"formula": "Cs8Ga5H15", "space_group": "Fd-3", "property": "spin–orbit splittings at the band edges", "method": {"name": "r²SCAN with spin–orbit coupling", "program": "dft", "known_error": "In our tests on 11 semiconductors with no atom heavier than tellurium, r²SCAN's split-off energies were typically 5% under the measured ones (in Carrier and Wei, arXiv:cond-mat/0403409), while its gaps are usually too narrow, and its spin splittings have had only one test against measurement (Sakano et al., arXiv:1205.3005)."}, "notes": ["The bands, and so the gap, were made self-consistent with spin–orbit coupling, with no atom moved.", "The crystal has an inversion, which with time reversal keeps every level twofold, so no band's spins are split.", "Coordinates of k are in the reciprocal axes of the conventional cell.", "The remaining notes are on the crystal's structure and ground state.", "The gap in r²SCAN is typically 20 to 30% too narrow, by our tests."], "values": {"r²SCAN_gap_without_the_coupling_eV": 3.03, "r²SCAN_gap_with_the_coupling_eV": 3.02, "valence_top_at": "near k = (0.33, 0, 0)", "conduction_bottom_at": "near k = (0.58, 0, 0)", "valence_spin_splitting_meV": 0, "valence_spin_splitting_coefficient_α_eV_Å": 0, "conduction_spin_splitting_meV": 0, "conduction_spin_splitting_coefficient_α_eV_Å": 0}, "structure": {"origin_choice": 2, "cell": {"a": 17.268}, "sites": [["Cs", "16c", 0, 0, 0], ["Cs", "48f", 0.4496, 0.125, 0.125], ["Ga", "8a", 0.125, 0.125, 0.125], ["Ga", "32e", 0.2082, 0.2082, 0.2082], ["H", "8b", 0.625, 0.625, 0.625], ["H", "16d", 0.5, 0.5, 0.5], ["H", "96g", 0.0451, 0.0572, 0.3015]], "relaxed_in": "r²SCAN", "starting_structure": "a measured one, of the deuterated compound, from the Crystallography Open Database"}, "ground_state": {"method": "r²SCAN", "program": "dft", "energy_above_hull_meV_per_atom": 0, "magnetic_order": "none"}, "notes_on_the_results": {"notes": ["Without the coupling, neither edge is a threefold level that lies clear of the other bands, so no split-off energy is given."]}, "run_times": {"this_property": ["r²SCAN+SOC single point with band energies (56 atoms, 2×2×2 k-mesh, with a search for the band edges over many further k-points): 35 s on 16 vCPUs (AMD EPYC)."]}}